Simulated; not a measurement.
{"fragment": "cyclo[C(CH3)(NCH3)N(CH3)Si]", "formula": "SiC4H9N2", "face": "Ni(111)", "about": "Part of a network of reactions for the thermal atomic layer deposition of Ni on itself. The slab was cut from the crystal at rev-vdW-DF2's lattice (a = 3.497 Å), and is 6.1 Å thick, with its lowest 50% of atoms held. It's a magnet in rev-vdW-DF2, with up to 0.7 μB on an atom, and the learned potentials that proposed its structures take no spin. In rev-vdW-DF2's tests of this slab with Cl, CO and an adatom, a finer k-mesh than the energies' moved an energy of adsorption by up to 0.01 eV (0.8%), a wider cell (where the site was the same) by 0.007 eV (0.4%), and more held layers by 0.01 eV (0.6%), where the percentages are of those energies' mean size. r²SCAN+rVV10 makes the clean slab a stronger magnet than rev-vdW-DF2 does (0.81 μB an atom against 0.65), and can stand apart on it: counted from CH₄ and H₂, it puts a C atom 0.48 eV higher, against at most 0.13 on the pure metals without spin.", "method": "Plane-wave PAW DFT. rev-vdW-DF2 made the structures and vibrations, from starts that learned potentials proposed, and r²SCAN+rVV10, optB88-vdW and RPBE are single points on those structures. optB88-vdW is close kin to rev-vdW-DF2, so their agreement shows little, and RPBE has no dispersion, so it binds large fragments too weakly. A star marks what is adsorbed. Each fragment is alone in its cell on a clean face, where a film that grows is crowded and rough. Energies are electronic, with no zero-point energy unless they say so. The slab is Ni64, with its lowest 32 atoms held, in a cell of 0.85 nm² by 25 Å, with a dipole correction. Its k-mesh is 2×2 shifted for structures and 3×3 shifted for energies, which are extrapolated from a Gaussian smearing of 0.2 eV. Each energy had a search for lower electronic states. rev-vdW-DF2's also tested for a magnet, and the other methods have spin only where it found one. Free molecules and solids were relaxed in rev-vdW-DF2 too, in cells and meshes of their own, and each method has one cutoff for them and the slab. Atoms count as bonded within 1.22 times the sum of their covalent radii plus 0.1 Å, and hollows of different stacking aren't told apart. Wavenumbers are with the slab held still, so by the reduced mass the stretch of a bond to one of its atoms is too low, by up to about half where that atom is much the lighter.", "search": "The learned potential PET-MAD relaxed 112 starts, which were made by docking it at random sites. It then tried 96 changes to the lowest. Another learned potential relaxed 144 more starts. DFT relaxed 6 of the proposed structures. Its state came from none of those searches' starts, but from a second search or a saddle's descent.", "known_errors": ["Against 9 binding energies of H, O and small molecules on Ru, Rh and Ir, derived from measurements, the mean absolute error was 0.33 eV (29% of the mean size) in rev-vdW-DF2, 0.49 (43%) in r²SCAN+rVV10, 0.33 (29%) in optB88-vdW and 0.29 (25%) in RPBE. In rev-vdW-DF2, all of them were too strong. RPBE's error is mostly that of NH₃ and two alkanes, which it binds too weakly or not at all. In rev-vdW-DF2, 7 differences between them of over 0.2 eV (0.61 on average) were 25% off, and 100% had the right sign. So rev-vdW-DF2 missed our pass mark (0.2 eV and 25%, with differences under 50% off and 85% right in sign). Trends between faces are barely tested. No measured case had a halogen, a precursor or a large ligand, or was on Mo or a compound.", "A random 75 early fragments were searched again, about three times as hard and from another seed. In rev-vdW-DF2 that found a state over 0.1 eV lower (3% of a mean formation energy) in 6 of them, by at most 0.8 eV. The larger ones among them had had about 50 to 65 starts on PET-MAD, where later ones have 112."], "first_starts_that_became_something_else_on_PET-MAD": {"SiN(C(CH3)(NCH3))(CH3)*": 78, "[CH3][N]1[Si]2[N]([CH3])[C]12[CH3]*": 15, "Me-amd* + Si*": 10, "SiC(CH3)(NCH3)* + CH3N*": 1, "others": 2}, "formation_energy_eV": {"reaction": "4 CH4(g) + 2 NH3(g) + SiH4(g) → cyclo[C(CH3)(NCH3)N(CH3)Si]* + 8.5 H2(g)", "rev-vdW-DF2": 2.74, "r²SCAN+rVV10": 3.31, "optB88-vdW": 2.74, "RPBE": 5.46, "range": "2.72 eV, 76% of their mean size (0.57 eV without RPBE)", "signs": "agree"}, "in_rev-vdW-DF2": {"bonded": "N to 2 Ni; C to 1 Ni; Si to 4 Ni", "bonds_to_the_slab_Å": {"N5–Ni(s)": [1.94, 1.96], "C6–Ni(s)": [1.99], "Si11–Ni(s)": [2.15, 2.17, 2.44, 2.59]}, "own_bonds_Å": {"C1–N5": 1.48, "N5–C6": 1.46, "C6–C7": 1.52, "C6–N12": 1.47, "Si11–N12": 1.73, "N12–C13": 1.46}, "bader_charge_e": 0.12, "bader_charges_e": {"C1": 0.3, "N5": -0.95, "C6": 0.49, "C7": 0.01, "Si11": 1.25, "N12": -1.4, "C13": 0.35}, "work_function_eV": {"clean": 5.33, "with_it": 3.95}, "d_band_centre_of_the_bonded_atoms_when_clean_eV": -1.46, "moment_of_the_cell_μB": {"clean": 41.45, "with_it": 39.46}, "largest_move_of_a_slab_atom_Å": 0.2, "wavenumbers_cm-1": "74 91 116 146 158 179 197 229 237 245 257 267 298 320 341 459 511 602 684 767 815 975 996 1033 1057 1064 1088 1114 1126 1189 1333 1369 1396 1400 1406 1417 1428 1432 1460 2882 2892 2912 2929 2960 2966 2971 3002 3003", "poses_and_their_eV_above_it_on_the_structures_mesh": [["N to 2 Ni; C to 1 Ni; Si to 4 Ni", 0.0], ["N to 2 Ni; C to 1 Ni; Si to 4 Ni", 0.05]], "structure_Å": "C1 0.00 0.00 2.75; H2 -0.61 -0.78 3.23; H3 0.91 -0.47 2.35; H4 0.29 0.75 3.50; N5 -0.75 0.64 1.65; C6 -1.92 1.41 2.06; C7 -1.60 2.71 2.80; H8 -1.20 2.50 3.81; H9 -2.50 3.33 2.90; H10 -0.83 3.29 2.26; Si11 -4.24 0.43 1.59; N12 -2.98 0.66 2.76; C13 -3.07 0.60 4.21; H14 -3.27 1.59 4.67; H15 -3.90 -0.07 4.48; H16 -2.15 0.20 4.66; Ni(s) 0.12 1.57 0.16; Ni(s) -1.10 -0.52 0.13; Ni(s) -2.45 1.63 0.15; Ni(s) -5.98 -0.50 0.17; Ni(s) -3.53 -0.64 -0.13; Ni(s) -4.88 1.72 -0.03"}, "doubts": ["Some of these results are doubtful; see the notes after them."], "notes_on_the_results": {"doubts": ["In DFT 3 of its 6 starts didn't stay whole, and the lowest of those became SiN(C(CH3)(NCH3))(CH3)*, so this minimum may be a high and short-lived one, whose energy is no guide to how strongly the face binds it."]}, "run_times": ["a search for a fragment's poses with the learned potential PET-MAD (80 atoms): 938 s on 16 vCPUs (AMD EPYC).", "relaxations with a learned potential, and not DFT (80 atoms): 28 s on one shared H100.", "rev-vdW-DF2 relaxation of a slab, 7 runs (64 to 80 atoms): 78 to 644 s each on 16 vCPUs (AMD EPYC, Intel Xeon).", "rev-vdW-DF2 single point on a slab, with a search for lower electronic states, 3 runs (64 to 80 atoms): 123 to 237 s each on 16 vCPUs (AMD EPYC).", "r²SCAN+rVV10 single point on a slab, with a search for lower electronic states, 2 runs (64 to 80 atoms): 823 to 859 s each on 16 vCPUs (AMD EPYC, Intel Xeon).", "optB88-vdW single point on a slab, with a search for lower electronic states, 2 runs (64 to 80 atoms): 131 to 463 s each on 16 vCPUs (AMD EPYC, Intel Xeon).", "RPBE single point on a slab, with a search for lower electronic states, 2 runs (64 to 80 atoms): 117 to 187 s each on 16 vCPUs (AMD EPYC, Intel Xeon).", "rev-vdW-DF2 force constants of an adsorbate by finite differences in the DFT code, 3 runs (80 atoms): 943 to 2,489 s each on 16 vCPUs (Intel Xeon)."]}